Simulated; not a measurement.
{"formula": "La2HfO5", "space_group": "C2/c", "property": "dielectric response", "method": {"name": "r²SCAN perturbation theory, at 0 K", "program": "dft", "known_error": "In our tests against measurements, in r²SCAN, electronic permittivities under 5, in transition metals' compounds, were typically 10% off (4 crystals), and static ones from 20 to 40 were 16% off (20, mostly measured at room temperature)."}, "notes": ["The indices and the reflectance, at normal incidence, hold well below the gap and above the vibrations, and the polarisability is by Clausius and Mossotti's relation. A single permittivity is a mean over directions, and the single index and the reflectance follow from the mean electronic permittivity. The principal indices are listed lowest first, and the birefringence is their spread.", "Tensors have x along a and y in the plane of a and b, and a Born tensor is that of the atom at its site's listed position, with a row for each direction of the field. An element's sites are numbered in the structure's order.", "The listed frequencies are harmonic, at Γ and transverse, with each degenerate set given once. Stability away from Γ wasn't calculated.", "The values leave out spin–orbit coupling.", "The remaining notes are on the crystal's structure and ground state.", "The gap in r²SCAN is typically 20 to 30% too narrow, by our tests."], "caution": "Some of these results are doubtful; see the notes after them.", "values": {"static_permittivity": 23.8, "electronic_permittivity": 4.31, "ionic_permittivity": 19.5, "refractive_index": 2.08, "principal_refractive_indices": [2.057, 2.084, 2.088], "birefringence": 0.031, "reflectance_below_the_gap": 0.122, "electronic_polarisability_Å3_per_formula_unit": 15.3, "static_permittivity_tensor": [[23.5, 0, 0.6], [0, 27.2, 0], [0.6, 0, 20.7]], "electronic_permittivity_tensor": [[4.34, 0, -0.01], [0, 4.36, 0], [-0.01, 0, 4.23]], "born_charges_e": [{"site": "La", "mean": 4.11, "tensor": [[3.74, -0.07, -0.28], [-0.04, 4.43, 0.08], [-0.28, 0.14, 4.18]]}, {"site": "Hf", "mean": 5.32, "tensor": [[5.92, -0.18, 0.23], [0.13, 4.99, 0.78], [0.2, 0.73, 5.06]]}, {"site": "O1", "mean": -2.7, "tensor": [[-2.2, 0, 0.63], [0, -2.26, 0], [0.67, 0, -3.65]]}, {"site": "O2", "mean": -2.71, "tensor": [[-2.75, -0.83, 0.09], [-0.81, -2.95, 0.11], [0.09, 0.22, -2.43]]}, {"site": "O3", "mean": -2.71, "tensor": [[-2.84, -0.14, -0.24], [-0.1, -2.84, -0.44], [-0.25, -0.54, -2.45]]}], "infrared_active_frequencies_cm-1": [95, 100, 106, 119, 136, 139, 164, 166, 180, 217, 236, 251, 257, 260, 285, 301, 343, 356, 377, 407, 491, 526, 528, 560], "permittivity_that_each_adds": [0.14, 0.26, 0.97, 1.17, 2.73, 0.06, 1.78, 0.02, 0.38, 1.5, 0.08, 4.26, 0.6, 1.41, 0.14, 1.21, 0.67, 0.74, 0.82, 0.27, 0.0, 0.07, 0.11, 0.06], "other_optical_frequencies_cm-1": [86, 87, 129, 142, 164, 183, 215, 219, 245, 267, 289, 321, 368, 378, 417, 439, 485, 525, 563, 658, 728], "highest_polar_longitudinal_frequency_cm-1": 630}, "structure": {"cell": {"a": 11.718, "b": 5.624, "c": 7.889, "beta": 110.5}, "sites": [["La", "8f", 0.1712, 0.4739, 0.3325], ["Hf", "4a", 0, 0, 0], ["O", "4e", 0, 0.1319, 0.25], ["O", "8f", 0.1367, 0.2475, 0.0347], ["O", "8f", 0.1473, 0.2409, 0.6031]], "relaxed_in": "r²SCAN", "starting_structure": "a calculated one from the Alexandria database"}, "ground_state": {"method": "r²SCAN", "program": "dft", "energy_above_hull_meV_per_atom": 49, "magnetic_order": "none"}, "notes_on_the_results": {"notes": ["The k-mesh may be coarse for the vibrations. It wasn't refined further, since a small error in their forces would change the static permittivity by under 4%.", "Of the 19.5 that the ions add to the mean permittivity, 4.26 comes from the vibration at 251 cm⁻¹ (kinetic energy 85% O), 2.73 from that at 136 cm⁻¹ (43% La, 29% O and 28% Hf) and 1.78 from that at 164 cm⁻¹ (40% La, 33% O and 27% Hf). The lowest vibration that adds 0.1 or more is at 95 cm⁻¹ (61% La and 30% Hf), and adds 0.14. The polar vibrations' mean frequency, weighted by what each adds and taken over inverse squares, is 179 cm⁻¹.", "The lowest optical vibration's kinetic energy is 94% La, and the highest one's 99% O.", "The structure's symmetry forbids piezoelectricity.", "The remaining notes are on the crystal's structure and ground state.", "Another structure of this formula, one from the Materials Project in space group Pnma, lies 22 meV per atom below the crystal."]}, "run_times": {"this_property": ["r²SCAN DFPT Γ-point phonons, permittivity and Born charges with their ground state (16 atoms, 45 k-points, further k-points of its own for the field's response): 36 s on 16 vCPUs (AMD EPYC)."]}}